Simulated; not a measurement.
{"series": "Knocking Hf, kicked with all its shared ligands, off amorphous HfO₂ with 6.7 OH per nm², along the normal, after a modification (OH replaced by F)", "what_changes": "the coverage, and with it the site", "about": "These values are gathered from the members' own records, and the series may have further members that aren't given here. A pair of members is compared in the methods that have both. The methods disagree on it if two put it in opposite orders, each by more than any stated margin, and it's otherwise too close to tell if one is within that margin. Signs are counted likewise. A percentage is null where the mean size is within the margin. Agreement between methods doesn't show that they're right.", "quantities": [{"quantity": "the least kick that takes it off, in eV", "methods_and_checks": ["Molecular dynamics in r²SCAN in VASP, on few k-points, with each threshold found to within 3%. Where surfaces are compared, each has one site, chosen for its few bonds to the host, and beside a foreign atom if any is. It needn't be the easiest site. A group's atoms all get the same velocity, and the threshold for a recoil of just one of them could be quite different. A sample was searched again in other functionals. Three thresholds in r²SCAN were checked against electron-beam damage. A threshold's largest part is the energy to free an atom, which was checked by 24 elements' cohesive energies, without zero-point or spin–orbit terms. In r²SCAN those are a mean of 0.36 eV (6%) off, and the differences between elements 0.51 eV (25%), of which 94% have the right sign. The three thresholds meet the marks that were set beforehand, and those differences miss theirs, of 20%. Neither check has a surface of this sort, so it's unchecked."], "members": [{"member": "4 in the cell, or 3.3 per nm²: HfF₂ from atom 83, with 5 bonds to Hf and O", "note": "HfF₂(OH)₂ leaves. Its own record lists doubts.", "r²SCAN": 13.5}, {"member": "6 in the cell, or 5.0 per nm²: HfF₃ from atom 63, with 5 bonds to Hf and O", "note": "HfF₃(OH) leaves. Its own record lists doubts.", "r²SCAN": 11.2}, {"member": "8 in the cell, or 6.7 per nm²: HfF₄ from atom 63, with 5 bonds to Hf and O", "note": "Its own record lists doubts.", "r²SCAN": 11.5}]}, {"quantity": "the frozen removal energy, in eV", "methods_and_checks": ["In VASP, on few k-points. The energy to take the kicked atoms far away with every atom frozen, theirs and the slab's, as single points on the r²SCAN structure. The slab and the free atoms are each neutral, and each the lowest that a few starting spins led to. The other methods start from r²SCAN's electronic states, and only rVV10 has long-range dispersion. Nothing relaxes, so it's more than a desorption energy. It can't be measured."], "members": [{"member": "4 in the cell, or 3.3 per nm²: HfF₂ from atom 83, with 5 bonds to Hf and O", "note": "Its own record lists doubts.", "r²SCAN": 16.77, "r²SCAN+rVV10": 17.11, "PBEsol": 16.49, "RPBE": 14.44, "HSE06": 16.56}, {"member": "6 in the cell, or 5.0 per nm²: HfF₃ from atom 63, with 5 bonds to Hf and O", "note": "Its own record lists doubts.", "r²SCAN": 15.67, "r²SCAN+rVV10": 16.06, "PBEsol": 15.05, "RPBE": 13.02, "HSE06": 15.58}, {"member": "8 in the cell, or 6.7 per nm²: HfF₄ from atom 63, with 5 bonds to Hf and O", "note": "Its own record lists doubts.", "r²SCAN": 12.96, "r²SCAN+rVV10": 13.37, "PBEsol": 12.18, "RPBE": 10.24, "HSE06": 12.74}], "agreement": {"margin": 0.1, "all methods": {"on_each_member's_sign": {"agree": 3, "disagree": 0}, "on_each_pair's_order": {"agree": 3, "disagree": 0}}, "r²SCAN+rVV10 against r²SCAN": {"on_each_member's_sign": {"agree": 3, "disagree": 0}, "on_each_pair's_order": {"agree": 3, "disagree": 0}, "mean_difference": 0.38, "mean_absolute_difference_as_percent_of_the_mean_size": 2.5, "mean_absolute_difference_in_changes_between_members_as_percent_of_their_mean_size": 1.8}, "PBEsol against r²SCAN": {"on_each_member's_sign": {"agree": 3, "disagree": 0}, "on_each_pair's_order": {"agree": 3, "disagree": 0}, "mean_difference": -0.56, "mean_absolute_difference_as_percent_of_the_mean_size": 3.7, "mean_absolute_difference_in_changes_between_members_as_percent_of_their_mean_size": 13.1}, "RPBE against r²SCAN": {"on_each_member's_sign": {"agree": 3, "disagree": 0}, "on_each_pair's_order": {"agree": 3, "disagree": 0}, "mean_difference": -2.57, "mean_absolute_difference_as_percent_of_the_mean_size": 17.0, "mean_absolute_difference_in_changes_between_members_as_percent_of_their_mean_size": 10.2}, "HSE06 against r²SCAN": {"on_each_member's_sign": {"agree": 3, "disagree": 0}, "on_each_pair's_order": {"agree": 3, "disagree": 0}, "mean_difference": -0.173, "mean_absolute_difference_as_percent_of_the_mean_size": 1.1, "mean_absolute_difference_in_changes_between_members_as_percent_of_their_mean_size": 3.4}}}]}